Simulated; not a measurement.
{"series": "Mo in place of Cu at the grain boundaries of CuAl2 (θ phase)", "what_changes": "the boundary", "about": "These values are gathered from the members' own records, and the series may have further members that aren't given here. A pair of members is compared in the methods that have both. The methods disagree on it if two put it in opposite orders, each by more than any stated margin, and it's otherwise too close to tell if one is within that margin. Signs are counted likewise. A percentage is null where the mean size is within the margin. Agreement between methods doesn't show that they're right.", "quantities": [{"quantity": "segregation energy, in eV: the guest's lowest form at the boundary less its lowest in the bulk, so negative where it's bound", "methods_and_checks": ["r²SCAN relaxations, from a learned potential's search, with the other methods as single points on those structures, scaled to their own lattices. They're at 0 K, with one guest in a small periodic cell. A guest is kept to its named sort of site, in the bulk too, though it may prefer another. In our tests on 6 cases in conducting compounds, twice the area moved the lowest segregation energy by 0.03 eV on average (3% of the mean size, and at most 0.05 eV), and the change in the work of separation by 0.02 eV on average (2% of the mean size, and at most 0.03 eV). Harder searches on other potentials found a form over 0.05 eV lower, in the bulk or at the boundary, in 1 of 20 random cases, and on the faces in 1 of 20. The wider cells were of NiAl, RuAl and TiN, the searches were in those, ZrN and TaN, and neither had a silicide or an antisite. Too few measurements could be compared to pass or fail our segregation energies in conducting compounds. Against the only one, a loosely measured free energy in NiAl, r²SCAN bound the guest too strongly, by 438% of the measured size."], "members": [{"member": "(101)[010] symmetric tilt boundary", "note": "A form that counts at the boundary moves three or more of the host's atoms by over 0.6 Å in this narrow cell, so its energy may depend on the coverage. In PBEsol and RPBE, at the boundary, there's no value. Another form or spin state lies over 0.05 eV below r²SCAN's lowest there, in those methods.", "r²SCAN": -0.26}, {"member": "(112)[1-10] symmetric tilt boundary", "r²SCAN": -1.16, "PBEsol": -0.96, "RPBE": -0.84}, {"member": "Σ5 (310)[001] symmetric tilt boundary", "note": "A form at the boundary that relaxed about 0.3 eV lower isn't counted, since in it the guest or a host's atom moved to the other element's site. A form that counts at the boundary moves three or more of the host's atoms by over 0.6 Å in this narrow cell, so its energy may depend on the coverage. ", "r²SCAN": -0.14, "PBEsol": 0.03, "RPBE": -0.05}, {"member": "(211) twin boundary", "r²SCAN": -0.79, "PBEsol": -0.65, "RPBE": -0.63}], "agreement": {"margin": 0.05, "all methods": {"on_each_member's_sign": {"agree": 2, "disagree": 0, "too_close_to_tell": 1}, "on_each_pair's_order": {"agree": 3, "disagree": 0}}, "PBEsol against r²SCAN": {"on_each_member's_sign": {"agree": 2, "disagree": 0, "too_close_to_tell": 1}, "on_each_pair's_order": {"agree": 3, "disagree": 0}, "mean_difference": 0.17, "mean_absolute_difference_as_percent_of_the_mean_size": 24.4, "mean_absolute_difference_in_changes_between_members_as_percent_of_their_mean_size": 5.9}, "RPBE against r²SCAN": {"on_each_member's_sign": {"agree": 2, "disagree": 0, "too_close_to_tell": 1}, "on_each_pair's_order": {"agree": 3, "disagree": 0}, "mean_difference": 0.19, "mean_absolute_difference_as_percent_of_the_mean_size": 27.3, "mean_absolute_difference_in_changes_between_members_as_percent_of_their_mean_size": 22.5}}}, {"quantity": "change in the ideal work of separation, in eV for each guest, when the boundary is parted into two free faces, with the guest in its lowest form on or just under either face", "methods_and_checks": ["r²SCAN relaxations, from a learned potential's search, with the other methods as single points on those structures, scaled to their own lattices. They're at 0 K, with one guest in a small periodic cell. A guest is kept to its named sort of site, in the bulk too, though it may prefer another. In our tests on 6 cases in conducting compounds, twice the area moved the lowest segregation energy by 0.03 eV on average (3% of the mean size, and at most 0.05 eV), and the change in the work of separation by 0.02 eV on average (2% of the mean size, and at most 0.03 eV). Harder searches on other potentials found a form over 0.05 eV lower, in the bulk or at the boundary, in 1 of 20 random cases, and on the faces in 1 of 20. The wider cells were of NiAl, RuAl and TiN, the searches were in those, ZrN and TaN, and neither had a silicide or an antisite. Too few measurements could be compared to pass or fail our changes to cohesion in conducting compounds. r²SCAN had the right sign for 0 of 2 guests that mechanical tests find to strengthen NiAl's boundaries, or for 2 of 2 with the guest left where the cut finds it. No other compound was checked."], "members": [{"member": "(101)[010] symmetric tilt boundary", "note": "A form that counts at the boundary moves three or more of the host's atoms by over 0.6 Å in this narrow cell, so its energy may depend on the coverage. In PBEsol and RPBE, at the boundary, there's no value. Another form or spin state lies over 0.05 eV below r²SCAN's lowest there, in those methods. A form that counts on the faces moves three or more of the host's atoms by over 0.6 Å in this narrow cell, so its energy may depend on the coverage. ", "r²SCAN": 0.09}, {"member": "(112)[1-10] symmetric tilt boundary", "note": "So its faces are metastable, and the value of a guest that disturbs them is unsure by up to about 0.7 eV."}, {"member": "Σ5 (310)[001] symmetric tilt boundary", "note": "A form at the boundary that relaxed about 0.3 eV lower isn't counted, since in it the guest or a host's atom moved to the other element's site. A form that counts at the boundary moves three or more of the host's atoms by over 0.6 Å in this narrow cell, so its energy may depend on the coverage. A form that counts on the faces moves three or more of the host's atoms by over 0.6 Å in this narrow cell, so its energy may depend on the coverage. ", "r²SCAN": -0.21, "PBEsol": -0.17, "RPBE": -0.06}, {"member": "(211) twin boundary", "note": "A form that counts on the faces moves three or more of the host's atoms by over 0.6 Å in this narrow cell, so its energy may depend on the coverage. ", "PBEsol": 0.12}]}]}